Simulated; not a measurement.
{"formula": "MnV2O6", "space_group": "C2/c", "property": "lattice thermal conductivity", "of": {"temperature_K": 600}, "method": {"name": "the phonons' Boltzmann equation with three-phonon, four-phonon and isotope scattering but none by spins, and wave-like tunnelling between branches, on forces from r²SCAN+U", "program": "The DFT code, phono3py 4.13 and FourPhonon 1.3, with our own scripts for the force constants", "known_error": "In our test of r²SCAN near 300 K on 7 crystals with such strongly damped phonons, it was typically a factor of 1.4 from the measured value, and mostly too low. None of those was a metal or a magnet, or held hydrogen."}, "notes": ["The crystal is taken as perfectly ordered, and any mixing of its elements on one kind of site, as in a solid solution, would usually lower the conductivity, and greatly if their masses differ widely.", "The conductivity is a mean over directions, for the perfect lattice as it is at 0 K, whether or not that survives to this temperature.", "The force constants were fitted to the forces in 78 randomly displaced supercells, with Born charges found by perturbation theory with PBEsol+U, on the crystal as relaxed in that, with a U of 3.9 eV on Mn and 2.4 eV on V.", "The forces are those of the ferromagnetic state that was calculated, at 0 K. Heat that the spins carry is left out, and so is their scattering of phonons. That scattering would lower the lattice's part, above all where the spins are disordered. In our test at 300 K, MnF₂, MnO and MnTe, and NiO and Fe₂O₃ with a U, came out at 0.7 to 1.4 times their measured conductivities, but Cr₂O₃ at 3.4 times.", "The strongest bonds set the cubic forces' share, which says little of a loosely held atom.", "The carriers' medians are weighted by the heat that each mode carries, and that of the free path needn't be the product of the other two. These medians follow whichever modes still carry the heat, so more scattering can raise them.", "Branches are counted from the lowest at each wavevector.", "The phonons' mesh has 350 wavevectors, and a listed mode's share of the heat is that of all its equivalent wavevectors together. The modes nearest Γ also stand for the longer waves that the mesh misses, so their shares, and those of the lowest frequencies, depend on the mesh. The four-phonon rates are sampled at random, so the lifetime and share of a mode that is scattered mostly that way can be far off.", "Tunnelling between branches is in the conductivity, and is left out of the shares of the heat and of the medians.", "An element's sites are numbered in the order in which the structure lists them.", "The heat capacity and the diffusivity too are the vibrations' alone.", "Wavevectors q are in the reciprocal axes of the conventional cell.", "The remaining notes are on the crystal's structure and ground state.", "In our tests on oxides of divalent Mn or Ni, the gap in r²SCAN with a U was mostly too narrow, by up to 1.8 eV.", "r²SCAN+U can choose the wrong magnetic order, or give one to a crystal that really has none."], "caution": "Some of these results are doubtful; see the notes after them.", "values": {"conductivity_W_per_m_K": 1.6, "conductivity_by_axis_W_per_m_K": {"a": 1.4, "b": 1.4, "c": 2.1}, "principal_conductivities_W_per_m_K": [1.2, 1.4, 2.1], "isotopically_pure_conductivity_W_per_m_K": 1.6, "conductivity_in_100_nm_grains_W_per_m_K": 1.5, "conductivity_by_axis_within_one_100_nm_grain_W_per_m_K": {"a": 1.3, "b": 1.3, "c": 2.0}, "frequency_below_which_heat_is_carried_in_100_nm_grains_cm-1": {"50%": 104, "90%": 757}, "percent_of_heat_by_the_lowest_three_branches_in_100_nm_grains": 42, "lattice_thermal_diffusivity_mm2_per_s": 0.59, "isochoric_heat_capacity_MJ_per_m3_K": 2.67, "heat_carriers": {"median_free_path_nm": 1.5, "median_speed_km_per_s": 2.5, "median_lifetime_ps": 0.66, "percent_of_heat_capacity_that_carries_half_the_heat": 3.6}, "frequency_below_which_heat_is_carried_cm-1": {"50%": 90, "90%": 754}, "percent_of_heat_by_frequency_cm-1": {"0 to 100": 52, "100 to 200": 19, "200 to 300": 6, "300 to 400": 3, "400 to 500": 0, "500 to 600": 4, "600 to 700": 2, "700 to 800": 8, "800 to 900": 5, "over 900": 2}, "percent_of_heat_by_branch": {"1": 16, "2": 19, "3": 11, "4": 2, "5": 3, "6": 3, "7 to 54": 46}, "modes_that_carry_the_most_heat": [{"branch": 3, "at": "q = (0, 1/5, 0)", "equivalent_wavevectors": 2, "frequency_cm-1": 34, "speed_km_per_s": 4.4, "lifetime_ps": 8.6, "percent_of_heat": 3.0}, {"branch": 1, "at": "q = (0, 0, 1/7)", "equivalent_wavevectors": 2, "frequency_cm-1": 23, "speed_km_per_s": 2.7, "lifetime_ps": 13, "percent_of_heat": 2.0}, {"branch": 2, "at": "q = (1/5, 1/5, 0)", "equivalent_wavevectors": 4, "frequency_cm-1": 28, "speed_km_per_s": 2.8, "lifetime_ps": 8.0, "percent_of_heat": 1.9}, {"branch": 2, "at": "q = (1/5, 0, 0)", "equivalent_wavevectors": 2, "frequency_cm-1": 21, "speed_km_per_s": 2.9, "lifetime_ps": 12, "percent_of_heat": 1.6}, {"branch": 2, "at": "q = (0, 0, 1/7)", "equivalent_wavevectors": 2, "frequency_cm-1": 24, "speed_km_per_s": 2.7, "lifetime_ps": 11, "percent_of_heat": 1.6}, {"branch": 2, "at": "q = (1/5, 1/5, −1/7)", "equivalent_wavevectors": 4, "frequency_cm-1": 35, "speed_km_per_s": 2.9, "lifetime_ps": 5.7, "percent_of_heat": 1.5}, {"branch": 1, "at": "q = (1/5, 1/5, 0)", "equivalent_wavevectors": 4, "frequency_cm-1": 26, "speed_km_per_s": 2.5, "lifetime_ps": 7.3, "percent_of_heat": 1.4}, {"branch": 2, "at": "q = (0, 1/5, 1/7)", "equivalent_wavevectors": 4, "frequency_cm-1": 37, "speed_km_per_s": 3.2, "lifetime_ps": 4.2, "percent_of_heat": 1.4}], "heat_capacity_weighted_anharmonic_linewidth_percent_of_frequency": 7.9, "that_linewidth_without_four_phonon_scattering_percent": 4.7, "cubic_forces_at_classical_thermal_displacements_percent_of_harmonic": 23, "four_phonon_percent_of_heat_carrying_phonons_scattering": 42, "tunnelling_percent_of_conductivity": 42}, "structure": {"cell": {"a": 10.136, "b": 9.138, "c": 5.835, "beta": 110.81}, "sites": [["Mn", "4e", 0, 0.0896, 0.25], ["V", "8f", 0.2016, 0.4116, 0.244], ["O", "8f", 0.1206, 0.0765, 0.641], ["O", "8f", 0.1393, 0.4952, 0.9514], ["O", "8f", 0.1487, 0.24, 0.2211]], "relaxed_in": "r²SCAN+U (U = 1.7 eV on Mn and 1 eV on V)", "starting_structure": "a calculated one from the Materials Project"}, "ground_state": {"method": "r²SCAN+U", "program": "dft", "energy_above_hull_meV_per_atom": 0, "magnetic_order": "ferromagnetic"}, "notes_on_the_results": {"notes": ["The direction of the lowest principal value lies 4° from the normal to b and c.", "The conductivity would be 56% higher without four-phonon scattering, and unchanged in the relaxation-time approximation.", "Our own correction for the longest sound waves, which phono3py's mesh samples poorly, gives 6% of the conductivity.", "The grains' walls are taken to scatter every phonon. The conductivity in grains includes 0.65 W/(m K) of tunnelling, which was calculated again with the walls' scattering added to the modes' widths. The values by axis within one grain include tunnelling.", "Tunnelling isn't calculated again for the mean values without four-phonon scattering and with one isotope of each element, but is held at 0.65 W/(m K).", "By the fitted force constants, the lowest optical mode at Γ is 68 cm⁻¹, with 54% of its kinetic energy on O (36% on O3 and 17% on O2) and 45% on V; and the lowest mode of the waves that double the cell, at q = (1/2, 1/2, 1/2), is 30 cm⁻¹, with 48% of its kinetic energy on O (26% on O3 and 14% on O2), 26% on V and 25% on Mn. Under 40 cm⁻¹ the fit can be off by tens of cm⁻¹, and can hide a weak instability. A mode can be low because its atoms are heavy, so these shares needn't show which atom is held most loosely.", "At 600 K its phonons are strongly damped. Heat then also shifts their frequencies, which is left out, and can change the value by a third or more.", "A separate calculation of its harmonic spectrum, by frozen waves, found no imaginary mode at its own wavevectors."]}, "run_times": {"this_property": ["Drawing of randomly displaced supercells: 2 s on 4 vCPUs (AMD EPYC).", "r²SCAN+U single point, 82 runs (spin-polarised): from 19 s (54 atoms, 12 k-points) to 64 s (90 atoms, 12 k-points) on 16 vCPUs (AMD EPYC), summing to 49 min.", "PBEsol+U single point (18 atoms, 36 k-points, spin-polarised): 20 s on 4 vCPUs (AMD EPYC).", "PBEsol+U single point (18 atoms, 144 k-points, spin-polarised): 13 s on 16 vCPUs (AMD EPYC).", "PBEsol+U relaxation (18 atoms, 36 k-points, spin-polarised, 6 steps): 11 s on 16 vCPUs (AMD EPYC).", "PBEsol+U single point with band energies, 3 runs (18 atoms, 144 k-points, spin-polarised): from 17 s (bands at 51 k-points) to 21 s (bands at 89 k-points) on 16 vCPUs (AMD EPYC), summing to 57 s.", "PBEsol+U DFPT permittivity and Born charges with their ground state (18 atoms, 60 k-points, further k-points of its own for the field's response, spin-polarised): 44 s on 16 vCPUs (AMD EPYC).", "phono3py and FourPhonon, phonon Boltzmann transport with three-phonon scattering and randomly sampled four-phonon processes, after a fit of force constants to given forces (18 atoms, 350 three-phonon q-points): 4.3 min on 16 vCPUs (AMD EPYC).", "Together these used 15 vCPU-hours."]}}